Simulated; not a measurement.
{"formula": "Li2Ga2GeS6", "space_group": "Fdd2", "property": "Seebeck coefficient against doping and temperature", "of": {"carriers": "electrons"}, "method": {"name": "Boltzmann equation at a constant relaxation time, on r²SCAN's bands with spin–orbit coupling", "program": "The DFT code and BoltzTraP2 26.3.1", "known_error": "In our only tests with gaps over 1 eV in r²SCAN, on three oxides and TiCoSb, whose gaps reach 2.2 eV, it fell short of all 14 measured coefficients, typically by a third. Our checks add no k-points between the lines that a note describes, so a value can occasionally be off by several times what they show, above all where many bands cross near an edge, as in a supercell."}, "notes": ["Each mass is that of one parabolic band with as many electrons and the same conductivity or Seebeck coefficient.", "The values without an axis are for grains of all orientations side by side.", "While one sign of carrier conducts, the coefficient depends on how the relaxation time changes with energy, and not on its length. The second set of values has scattering in proportion to the density of states, which in doped crystals missed measurements by more, nearly always falling short, and sometimes had the wrong sign.", "The highest power factor is sought among the dopings of 10¹⁷ to 10²¹ per cm³ that give the coefficient the carriers' own sign, and leave the Fermi level within 0.5 eV of the gap.", "Doping only moves the Fermi level in the static crystal's bands, which is crude at 10²¹ per cm³. Phonon drag and polarons are left out, and whether the crystal can be so doped or so heated isn't calculated.", "The remaining notes are on the crystal's structure and ground state.", "The gap in r²SCAN is typically 20 to 30% too narrow, by our tests."], "structure": {"cell": {"a": 12.245, "b": 22.861, "c": 6.861}, "sites": [["Li", "16b", 0.0824, 0.2035, 0], ["Ga", "16b", 0.1108, 0.1161, 0.5563], ["Ge", "8a", 0, 0, 0.2645], ["S", "16b", 0.0574, 0.427, 0.5796], ["S", "16b", 0.067, 0.3685, 0.1062], ["S", "16b", 0.1022, 0.2735, 0.692]], "relaxed_in": "r²SCAN", "starting_structure": "a calculated one from the Materials Project"}, "values": {"net_doping_per_cm3": [1e+18, 1e+19, 1e+20, 1e+21], "seebeck_coefficient_microvolt_per_K": {"300 K": [-603, -405, -216, -61], "600 K": [-687, -488, -292, -106], "900 K": [-723, -524, -326, -130]}, "seebeck_coefficient_with_scattering_by_density_of_states_microvolt_per_K": {"300 K": [-538, -340, -153, -17], "600 K": [-628, -430, -235, -58], "900 K": [-676, -478, -280, -88]}, "seebeck_coefficient_by_axis_microvolt_per_K": {"a": {"300 K": [-590, -392, -202, -48], "600 K": [-675, -476, -280, -100], "900 K": [-717, -519, -321, -129]}, "b": {"300 K": [-600, -402, -211, null], "600 K": [-680, -482, -286, null], "900 K": [-720, -522, -324, null]}, "c": {"300 K": [-613, -416, -228, -73], "600 K": [-696, -498, -301, -110], "900 K": [-727, -529, -330, -130]}}, "conductivity_over_relaxation_time_1e18_per_ohm_m_s": {"300 K": [0.016, 0.16, 1.6, 11], "600 K": [0.011, 0.11, 1.1, 8.1], "900 K": [0.008, 0.08, 0.78, 6.2]}, "conductivity_over_relaxation_time_by_axis_1e18_per_ohm_m_s": {"a": {"300 K": [0.015, 0.15, 1.4, 7.8], "600 K": [0.0091, 0.091, 0.87, 6.0], "900 K": [0.0062, 0.062, 0.6, 4.6]}, "b": {"300 K": [0.012, 0.12, 1.2, null], "600 K": [0.0081, 0.08, 0.77, null], "900 K": [0.0056, 0.056, 0.54, null]}, "c": {"300 K": [0.022, 0.22, 2.1, 17], "600 K": [0.017, 0.16, 1.6, 13], "900 K": [0.012, 0.12, 1.2, 9.6]}}, "fermi_level_above_the_conduction_band_bottom_eV": {"300 K": [-0.12, -0.06, 0.01, 0.12], "600 K": [-0.3, -0.18, -0.06, 0.09], "900 K": [-0.51, -0.33, -0.15, 0.05]}, "conductivity_mass_in_electron_masses": {"300 K": [1.7, 1.7, 1.8, 2.7], "600 K": [2.5, 2.5, 2.6, 3.5], "900 K": [3.5, 3.5, 3.6, 4.6]}, "seebeck_mass_in_electron_masses": {"300 K": [2.3, 2.3, 2.4, 2.1], "600 K": [2.2, 2.2, 2.2, 1.9], "900 K": [2.0, 2.0, 1.9, 1.7]}, "highest_power_factor_over_relaxation_time_1e10_W_per_m_K2_s": {"300 K": 8.1, "600 K": 12, "900 K": 12}, "doping_at_that_power_factor_per_cm3": {"300 K": 2e+20, "600 K": 4e+20, "900 K": 5e+20}, "seebeck_coefficient_at_that_power_factor_microvolt_per_K": {"300 K": -157, "600 K": -184, "900 K": -195}, "gap_of_these_bands_eV": 3.01}, "ground_state": {"method": "r²SCAN", "program": "dft", "energy_above_hull_meV_per_atom": 33, "magnetic_order": "none"}, "notes_on_the_results": {"notes": ["The bands have a gap of 3.01 eV, against a gap of 3.01 eV without spin–orbit coupling.", "Within 0.3 eV of their bottom, the conduction bands have minima at a point near k = (0.01, 0.01, 0.43) (2 valleys), at Γ (one valley, 0.13 eV higher) and at a point near k = (0, 1, 0.33) (2 valleys, in one spin–orbit branch, 0.16 eV higher). Here k is in the reciprocal axes of the conventional cell. Valleys with a barrier of under 15 meV between them count as one. Where the coupling parts the spins, a valley that is named for a point may lie beside it. Where two bands cross, the interpolation can make the crossing look like a valley.", "The sums count the calculated bands' states within 1.2 eV of the band edges, with BoltzTraP2's limit on the Fermi function's argument (fd._FD_XMAX) set to 60. For the second set, our script finds the mean squared velocity at each energy in bins of 0.005 meV, on up to eight randomly shifted k-meshes.", "BoltzTraP2 interpolated the bands from 401 k-points that symmetry leaves distinct, and misses further points near the edges by about 2 meV. The crystal's lattice planes lie up to 11.4 Å apart, so each k-point near a band edge was put on a line of 16 across the zone, at right angles to those planes. As a check, the sums were repeated with lines of half as many, and with a Fourier series that is smoother from one line to the next, each time with other random shifts. That changes the given tables of Seebeck coefficients and conductivities by 5% or less, with a coefficient's size taken as at least 86 μV/K and at most 500. Any that it changes by over 5%, or doesn't give, is null, as is an axis's coefficient wherever its conductivity is. So is any mass or power factor that rests on one, or itself changes by over 10%, or whose best doping isn't settled."]}, "run_times": {"this_property": ["r²SCAN+SOC single point with band energies, 2 runs (22 atoms, 20 k-points): 24 s (bands at 27 k-points) and 75 s (bands at 110 k-points) on 16 vCPUs (AMD EPYC).", "r²SCAN+SOC single point with band energies, 2 runs (22 atoms, 20 k-points, bands at 155 k-points): 2.2 to 5.4 min each on 16 vCPUs (Intel Xeon).", "BoltzTraP2, band interpolation and Boltzmann transport, 3 runs (22 atoms, 32 bands): from 22 s to 30 s (both of those: 401 irreducible k-points) on 4 vCPUs (AMD EPYC), summing to 75 s.", "BoltzTraP2, band interpolation and search for valleys (22 atoms, 32 bands, 97 irreducible k-points): 2 s on 4 vCPUs (Intel Xeon).", "Together these used 2.6 vCPU-hours."]}}